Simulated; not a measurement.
{"formula": "GdB6", "space_group": "Pm-3m", "property": "relaxed structure and ground state", "method": {"name": "PBE", "program": "dft", "in_general": "The crystal is relaxed with density functional theory in a plane-wave PAW code, using PBE, a GGA functional, with spin. DFT starts from a learned potential's guess (PET-MAD or PET-OMat) where that lies near the starting structure, and from the starting structure too where the guess goes far. A few collinear magnetic orders are tried wherever a moment survives, and the relaxation keeps the starting symmetry unless such an order lowers it. All this is at 0 K, for perfectly ordered crystals, without zero-point energy, spin–orbit coupling, a Hubbard U or long-range dispersion forces."}, "values": {"volume_Å3_per_atom": 9.94, "density_g_per_cm3": 5.3, "formation_energy_eV_per_atom": -0.46, "band_gap_eV": 0.0, "magnetic_order": "antiferromagnetic", "net_spin_moment_μB_per_formula_unit": 0.0, "largest_atomic_spin_moment_μB": 6.78}, "structure": {"cell": {"a": 4.113}, "sites": [["Gd", "1a", 0, 0, 0], ["B", "6f", 0.1992, 0.5, 0.5]], "relaxed_in": "PBE", "starting_structure": "a measured one from the Crystallography Open Database", "before_relaxation": {"space_group": "Pm-3m", "cell": {"a": 4.112}, "sites": [["Gd", "1a", 0, 0, 0], ["B", "6f", 0.207, 0.5, 0.5]]}}, "measured": ["Measured at an unlisted temperature: a = 4.112 Å (Comptes Rendus Hebdomadaires des Seances de l'Academie des Sciences 234, 2621, 1952; COD 1009053). The relaxed volume is 0.1% larger. In the measured cell, the relaxed fractional coordinates put every atom within 0.04 Å of its measured place."], "notes_on_the_results": {"notes": ["Relaxed GdB₆: space group Pm-3m, 7 atoms in the primitive cell, 9.94 Å³ per atom, 5.30 g/cm³", "Neighbours: Gd has 24 B at 3.02 Å. B has 5 B (1 at 1.64 and 4 at 1.75 Å) and 4 Gd at 3.02 Å.", "Formation energy: −0.460 eV per atom, from hcp Gd (space group P6_3/mmc, antiferromagnetic in PBE, unlike the real metal) and α-rhombohedral B (space group R-3m).", "Magnetism: antiferromagnetic, with no net moment. Spins are opposed in 2/3 of the Gd–Gd pairs at 4.11 Å and in 2/3 at 5.82 Å. The spins form alternating (110) layers, 2.9 Å apart. The moments within atomic spheres, whose radii are about 0.4 of each atom's shortest bond and so grow with it, are Gd ±6.78 μB.", "This is the lowest state found from four collinear starts. On the structure relaxed from parallel spins, rougher runs with fewer k-points give the states these energies in meV per Gd, by the share of Gd–Gd pairs that are opposed: this order (2/3 at 4.11 Å), −3.4; parallel, 0; all at 4.11 Å, +4.9; 1/3 at 4.11 Å, +11.6. With the full k-points, and relaxed only where that promised a gain, this state lies 8.9 meV per Gd below parallel spins. This order promised next to none, so its structure is the one to which the parallel start relaxed.", "Band gap (PBE): none, so it is a metal. Its electrons could fill whole bands, but these overlap the next by at least 1.85 eV. The density of states at the Fermi level, averaged over about 0.1 eV, is 0.25 per eV per atom."]}, "run_times": {"this_calculation": ["PBE single point, 8 runs (spin-polarised): from 4 s (7 atoms, 128 k-points) to 12 s (14 atoms, 686 k-points) on 4 vCPUs (Intel Xeon), summing to 49 s.", "PBE relaxation (7 atoms, 9×9×9 k-mesh, spin-polarised, 6 steps): 9 s on 4 vCPUs (Intel Xeon).", "PBE single point with band energies (14 atoms, 686 k-points, bands at 163 k-points, spin-polarised): 10 s on 16 vCPUs (AMD EPYC).", "Together these used 6.5 vCPU-minutes."]}}